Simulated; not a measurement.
{"material": "amorphous Si₆₅N₂₉O₆ at 2.577 g/cm³", "family": "covalent amorphous films", "design": {"base": "Si", "second": "O", "second_percent": 6, "third": "N", "third_percent": 29, "fourth": null, "fourth_percent": 0, "packing": 98}, "nominal_atomic_percent": {"N": 29.0, "O": 6.0, "Si": 65.0}, "method": "One cell of this glass, which learned potentials quenched from the melt and DFT then relaxed. One cell's values scatter about the glass's. Springs hindered gas molecules from forming while it was hot, and where there is Si they also hinder any O from bonding to C or H. The density is an input. So fast a quench leaves far more dangling bonds than a real film has, and the composition may really crystallise or unmix. VASP then calculated the cells in r²SCAN+rVV10 at one k-point, without spin. A cell counts as relaxed if no force is over 0.15 eV/Å. A learned potential proposes how the ions follow a strain or a field, and directions in which it slides are pinned. That can leave one cell's modulus a fifth too high. The moduli are Voigt's averages, an upper bound. Neighbours are counted within 0.4 Å of the sum of their covalent radii but not across four-membered rings, and their means are over the atoms other than hydrogen. The mean bond length averages each kind of bond's median, and leaves out bonds to hydrogen. The formation energy is from the elements' crystals and molecules, whose runs had their own cutoff and k-meshes, with no correction. The electrons' responses are plain r²SCAN's. The spectrum is of independent electrons on a finer mesh, with the empty bands raised by HSE06's shift. The index is at 633 nm, from ε∞ in a finite field, with that spectrum's dispersion. A defect's absorption can pull a cell's index below √ε∞.", "check_against_measurements": {"summary": "Against measurements on deposited films, at their measured densities, this method's mean error, and its root-mean-square error in a change, were: Young's modulus 15% high and 31% (9 cases, and 4 with no value); index 31% high and 76% (10 cases, and 7 with no value); dielectric constant κ 4% low and 23% (13 cases, and 1 with no value). Over amorphous materials of all sorts, they were 1% high and 2% for 50 bond lengths, and 1% high and 13% for 53 coordination numbers. The index did no better than predicting no change. No formation energy or thermal conductivity was compared.", "properties": {"Young's modulus": {"bar": "missed, with an error in a change of 31%, against a bar of 22% and 143% for predicting no change", "least_change_taken_as_resolved": "37%"}, "dielectric constant κ": {"bar": "missed, with an error in a change of 23%, against a bar of 15% and 40% for predicting no change", "least_change_taken_as_resolved": "27%"}, "mean bond length": {"bar": "missed, with an error in a change of 2.7% among films, against a bar of 2% and 22% for predicting no change", "least_change_taken_as_resolved": "4%"}, "mean coordination number": {"bar": "missed, with an error in a change of 13% (15% among films), against a bar of 10% and 69% for predicting no change", "least_change_taken_as_resolved": "17%"}}, "failed": {"refractive index": "an error in a change of 76%, against a bar of 3.5% and 18% for predicting no change"}}, "atoms_in_the_cell": {"N": 30, "O": 6, "Si": 67}, "density_g_per_cm3": 2.577, "youngs_modulus_gpa": 153.338, "mean_coordination": 3.573, "mean_bond_length_angstrom": 2.015, "formation_energy_ev_per_atom": -0.623, "pressure_gpa": -1.043, "bulk_modulus_gpa": 103.92, "shear_modulus_gpa": 61.136, "hse06_gap_between_levels_at_gamma_ev": 0.864, "failures": ["It gave no response to a field. Its ε∞ was very uneven or far too large, as a level in the gap can make it, and is left out."], "structure_from_the_learned_potential": {"cubic_cell_side_angstrom": 11.561, "positions_angstrom": {"N": [[0.216, 9.485, 2.584], [3.165, 6.211, 8.881], [1.528, 7.344, 6.996], [11.347, 9.335, 11.161], [4.958, 8.963, 11.294], [10.461, 4.653, 2.58], [9.449, 4.792, 5.172], [6.024, 6.658, 7.764], [11.051, 3.041, 10.016], [7.601, 6.956, 5.527], [2.127, 2.428, 9.56], [0.913, 4.691, 8.285], [0.049, 9.23, 5.334], [2.308, 8.997, 1.011], [10.171, 5.318, 11.193], [11.307, 0.798, 8.62], [1.394, 2.281, 6.955], [0.558, 7.058, 9.718], [10.323, 3.216, 7.289], [0.489, 4.818, 5.62], [0.104, 9.358, 8.199], [0.268, 6.951, 1.114], [7.938, 6.015, 9.531], [1.537, 4.885, 10.914], [11.283, 6.844, 3.952], [2.369, 9.163, 9.898], [10.312, 7.189, 6.494], [3.514, 6.734, 0.059], [7.638, 4.571, 7.199], [8.281, 8.528, 7.921]], "O": [[5.63, 5.104, 5.508], [4.674, 3.713, 3.557], [1.474, 5.16, 2.947], [3.109, 5.247, 5.024], [4.011, 2.941, 5.99], [1.969, 3.001, 4.421]], "Si": [[11.018, 8.557, 3.827], [4.408, 3.734, 1.932], [0.394, 3.742, 6.962], [6.656, 11.073, 1.934], [6.543, 2.892, 1.424], [8.486, 9.883, 4.744], [3.628, 2.299, 10.452], [8.713, 0.101, 0.806], [3.051, 9.928, 2.29], [7.952, 2.181, 9.203], [4.655, 10.525, 4.927], [8.773, 10.136, 8.579], [1.514, 6.301, 8.392], [10.751, 5.928, 5.354], [7.623, 6.744, 3.753], [6.72, 5.816, 6.451], [9.537, 1.321, 2.617], [5.553, 8.771, 9.656], [0.207, 6.083, 11.129], [4.383, 4.228, 5.045], [10.91, 3.047, 1.899], [4.471, 0.19, 10.464], [8.121, 2.142, 11.439], [3.09, 8.039, 6.448], [1.035, 3.739, 9.74], [10.241, 2.206, 8.742], [5.478, 7.396, 2.864], [8.337, 8.244, 0.563], [7.249, 4.462, 8.896], [3.293, 8.451, 11.301], [0.973, 1.412, 1.732], [3.134, 1.975, 1.194], [0.099, 8.283, 6.789], [1.142, 11.006, 2.97], [6.603, 4.991, 0.461], [3.845, 8.511, 4.133], [7.231, 7.427, 8.811], [7.802, 2.688, 3.346], [7.351, 0.41, 7.804], [2.753, 10.779, 9.221], [8.845, 8.501, 2.901], [1.45, 1.247, 8.462], [1.715, 4.611, 4.458], [5.424, 10.841, 8.534], [0.199, 10.967, 5.58], [2.542, 11.511, 5.184], [10.117, 3.551, 11.362], [4.615, 6.014, 1.245], [8.939, 4.694, 3.514], [6.112, 8.897, 1.095], [0.07, 5.935, 2.537], [3.564, 10.3, 7.007], [6.72, 11.351, 4.331], [8.584, 6.062, 11.161], [0.661, 8.776, 9.738], [8.735, 8.027, 6.309], [4.428, 7.218, 8.193], [2.564, 2.158, 5.706], [9.614, 9.855, 11.021], [0.6, 8.707, 1.078], [5.155, 4.154, 10.234], [4.482, 0.044, 1.272], [8.907, 3.697, 6.397], [3.199, 5.517, 10.472], [8.005, 1.509, 5.591], [10.88, 10.891, 7.792], [9.814, 0.272, 4.657]]}}, "structure_relaxed_by_dft": {"cubic_cell_side_angstrom": 11.561, "positions_angstrom": {"N": [[0.16, 9.495, 2.545], [3.153, 6.226, 8.877], [1.532, 7.346, 6.976], [11.354, 9.325, 11.137], [4.979, 8.938, 11.321], [10.533, 4.622, 2.564], [9.454, 4.786, 5.134], [6.021, 6.682, 7.756], [11.025, 3.049, 9.982], [7.609, 6.953, 5.52], [2.122, 2.423, 9.601], [0.92, 4.684, 8.276], [0.054, 9.232, 5.3], [2.302, 9.005, 1.026], [10.159, 5.319, 11.182], [11.304, 0.788, 8.614], [1.409, 2.28, 6.984], [0.563, 7.06, 9.699], [10.325, 3.197, 7.253], [0.49, 4.815, 5.605], [0.119, 9.359, 8.175], [0.275, 6.951, 1.1], [7.919, 5.99, 9.548], [1.524, 4.895, 10.911], [11.271, 6.843, 3.925], [2.378, 9.174, 9.909], [10.319, 7.195, 6.474], [3.509, 6.733, 0.06], [7.674, 4.61, 7.217], [8.29, 8.508, 7.937]], "O": [[5.64, 5.096, 5.548], [4.742, 3.712, 3.593], [1.527, 5.194, 2.954], [3.129, 5.236, 5.034], [4.016, 2.935, 6.015], [1.971, 2.993, 4.427]], "Si": [[10.985, 8.556, 3.806], [4.404, 3.724, 1.987], [0.389, 3.739, 6.954], [6.662, 11.076, 1.969], [6.519, 2.897, 1.341], [8.471, 9.911, 4.788], [3.621, 2.302, 10.537], [8.719, 0.09, 0.813], [3.021, 9.899, 2.355], [7.926, 2.117, 9.162], [4.673, 10.528, 5.0], [8.756, 10.126, 8.59], [1.507, 6.296, 8.377], [10.751, 5.929, 5.333], [7.634, 6.732, 3.745], [6.733, 5.829, 6.461], [9.534, 1.323, 2.613], [5.543, 8.739, 9.677], [0.197, 6.087, 11.115], [4.405, 4.221, 5.074], [10.907, 3.02, 1.839], [4.472, 0.187, 10.558], [8.092, 2.107, 11.409], [3.087, 8.056, 6.441], [1.02, 3.744, 9.746], [10.226, 2.2, 8.708], [5.489, 7.384, 2.869], [8.345, 8.247, 0.568], [7.232, 4.437, 8.89], [3.298, 8.454, 11.325], [0.934, 1.354, 1.558], [3.127, 1.982, 1.296], [0.107, 8.287, 6.759], [1.072, 11.031, 2.907], [6.594, 5.01, 0.46], [3.901, 8.52, 4.156], [7.231, 7.413, 8.831], [7.785, 2.751, 3.252], [7.358, 0.336, 7.718], [2.783, 10.8, 9.296], [8.804, 8.539, 2.942], [1.449, 1.251, 8.487], [1.731, 4.61, 4.459], [5.514, 10.844, 8.68], [0.195, 10.976, 5.533], [2.547, 11.497, 5.255], [10.079, 3.545, 11.328], [4.606, 5.998, 1.251], [8.979, 4.696, 3.454], [6.136, 8.904, 1.127], [0.105, 5.93, 2.526], [3.579, 10.312, 7.057], [6.721, 11.399, 4.375], [8.568, 6.052, 11.18], [0.667, 8.773, 9.718], [8.741, 8.028, 6.305], [4.418, 7.228, 8.193], [2.569, 2.154, 5.722], [9.629, 9.864, 11.001], [0.589, 8.707, 1.062], [5.142, 4.132, 10.233], [4.461, 0.041, 1.362], [8.901, 3.696, 6.368], [3.195, 5.513, 10.464], [7.951, 1.672, 5.413], [10.877, 10.881, 7.785], [9.772, 0.302, 4.669]]}}, "run_times": ["melt and quenches on learned NEPs in LAMMPS, and an anneal on PET-MAD-S 1.6, 6 runs (97 to 103 atoms): 4,252 to 5,616 s each on 4 vCPUs (AMD EPYC).", "r²SCAN+rVV10 relaxation in VASP, 6 runs (97 to 103 atoms): 368 to 1,013 s each on 16 vCPUs (AMD EPYC, Intel Xeon).", "r²SCAN response to a field in VASP, 4 runs (97 to 103 atoms): 1,818 to 2,757 s each on 16 vCPUs (AMD EPYC).", "r²SCAN response to a field in VASP (again, by damped steps, as the Born charges had missed their sum rule) (97 atoms): 7,304 s on 16 vCPUs (AMD EPYC).", "r²SCAN+rVV10 force constants in VASP, 4 runs (97 to 103 atoms): 505 to 644 s each on 16 vCPUs (AMD EPYC, Intel Xeon).", "r²SCAN+rVV10 elastic constants in VASP, 6 runs (97 to 103 atoms): 502 to 1,571 s each on 16 vCPUs (AMD EPYC, Intel Xeon).", "HSE06 levels in VASP, 4 runs (97 to 103 atoms): 68 to 137 s each on 16 vCPUs (AMD EPYC, Intel Xeon).", "r²SCAN optical spectrum in VASP, 4 runs (97 to 103 atoms): 257 to 1,072 s each on 16 vCPUs (AMD EPYC, Intel Xeon)."]}